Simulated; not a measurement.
{"formula": "Mg2SeS", "space_group": "P3m1", "property": "point defect", "of": {"defect": "S vacancy"}, "method": {"name": "DD-RSH-CAM supercell at one k-point, with the atoms held where r²SCAN left them after a search in PBEsol, and corrected for its size", "program": "VASP 6.6.1, with our DFT code for the band gap and the permittivities, and pydefect 0.10.1 for the correction", "known_error": "Seven anion vacancies' levels were 0.2 eV from measured ones on average."}, "notes": ["Charges from +2 to −2 were calculated, in a supercell of 48 atoms whose images lie 10.6 Å apart. There, at one mean-value k-point, away from Γ, VASP relaxed 14 defect structures with PBEsol, and then, with r²SCAN, the best at each charge that the defect held. A relaxation stops, often at its first step in the second functional, once it is predicted to gain under 4 meV more in the first or 8 meV in the second, and that gain is counted. One that runs out of steps may have up to 50 meV left. The size correction (after Kumagai and Oba) uses a static permittivity of 6.4 to 7.0 by axis.", "Only the nearest neighbours are listed, so longer bonds may be left out.", "The remaining notes are on the crystal's structure and ground state.", "The gap in r²SCAN is typically 20 to 30% too narrow, by our tests."], "values": {"host_band_gap_eV": 4.83, "stable_charges": [2, 0, -1], "transition_levels": [{"charges": "+2/0", "above_valence_band_eV": 2.9, "below_conduction_band_eV": 1.93}, {"charges": "0/-1", "above_valence_band_eV": 4.63, "below_conduction_band_eV": 0.2}]}, "structure": {"cell": {"a": 4.123, "c": 6.64}, "sites": [["Mg", "1a", 0, 0, 0], ["Mg", "1b", "1/3", "2/3", 0.4769], ["Se", "1a", 0, 0, 0.6111], ["S", "1b", "1/3", "2/3", 0.1073]], "relaxed_in": "r²SCAN", "starting_structure": "a calculated one from the Open Quantum Materials Database"}, "ground_state": {"method": "r²SCAN", "program": "our DFT code", "energy_above_hull_meV_per_atom": 21, "magnetic_order": "none"}, "notes_on_the_results": {"notes": ["VASP then ran DD-RSH-CAM on five of the defect's structures and on the perfect cell, with the atoms held. Those are the states that were stable in r²SCAN or might become so, and the hybrid hasn't tested any other charge. The valence-band top is the perfect cell's highest level, moved by r²SCAN's step from its k-point to the true top, and the gap of 4.8 eV is DD-RSH-CAM's by our DFT code. DD-RSH-CAM's share of exact exchange falls from 100% at short range to 25% at long range, which is the inverse of the crystal's electronic permittivity, and is half way between at 0.4 Å.", "As the Fermi level rises through the gap, the defect's charge goes from +2 to 0, then −1. (+2/0) lies 2.90 eV above the valence-band top and 1.93 eV below the conduction-band bottom. It takes more than one electron at once (negative U), and there the charge +1 lies 0.17 eV higher. (0/−1) lies 4.63 eV above the valence-band top and 0.20 eV below the conduction-band bottom.", "Counting from the valence-band top, the study from r²SCAN's energies, in HSE06's gap of 3.9 eV, has (+2/0) at 2.15 eV. That puts (+2/0) 1.71 eV below HSE06's conduction-band bottom.", "At a charge of +2, one Mg atom nearby moves 1.3 Å away from the site, and then has 3 Se at 2.49 Å and 1 S at 2.76 Å, while 3 other Mg atoms move 0.7 Å away from the site. At a charge of 0, its 4 nearest Mg (at first 2.45 to 2.48 Å away) move by 0.1 to 0.4 Å inwards. At a charge of −1, with one unpaired electron and 43% of the atoms' spin on two Mg, its 4 nearest Mg (at first 2.45 to 2.48 Å away) move by 0.2 to 0.5 Å inwards."]}, "run_times": {"this_property": ["Our DFT code, r²SCAN DFPT permittivity and Born charges with their ground state (4 atoms, 144 k-points, further k-points of its own for the field's response): 18 s on 4 vCPUs (AMD EPYC).", "Our DFT code, RPA@r²SCAN dielectric matrix at one q-point with its ground state (4 atoms, 9 k-points, 877 empty bands, 150 eV screening cutoff): 21 s on 4 vCPUs (Intel Xeon).", "Our DFT code, DD-RSH-CAM single point (4 atoms, 75 k-points): 10 s on 16 vCPUs (AMD EPYC).", "Our DFT code, DD-RSH-CAM's screened stand-in single point with band energies (4 atoms, 75 k-points, bands at 1 k-point): 17 s on 16 vCPUs (AMD EPYC).", "Our DFT code, r²SCAN single point (4 atoms, 144 k-points): 3 s on 4 vCPUs (AMD EPYC).", "Our DFT code, HSE06 single point with band energies (4 atoms, 75 k-points, bands at 1 k-point): 10 s on 16 vCPUs (AMD EPYC).", "Our DFT code, r²SCAN single point with band energies (4 atoms, 240 k-points, bands at 4 k-points): 6 s on 4 vCPUs (AMD EPYC).", "Our DFT code, r²SCAN DFPT Γ-point phonons, permittivity and Born charges with their ground state (4 atoms, 144 k-points, further k-points of its own for the field's response): 18 s on 4 vCPUs (AMD EPYC).", "pydefect, finite-size charge corrections, 18 runs: 2 to 3 s each on 4 vCPUs, summing to 45 s.", "Its runs, timed or not, include those on the perfect crystal, and the semilocal search for the defect's structures."]}}